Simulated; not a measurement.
{"formula": "Ca3Sb2", "space_group": "Pnma", "property": "dielectric response", "method": {"name": "r²SCAN perturbation theory for the field, and r²SCAN+rVV10 finite displacements for the vibrations, at 0 K", "program": "dft", "known_error": "In our tests against measurements, in r²SCAN, electronic permittivities of main-group and closed-shell compounds were typically 4% too high (65 crystals), and static ones under 20 were 4% off (85, mostly measured at room temperature)."}, "notes": ["In our tests on crystals that have gaps under 1.5 eV and no Pb or Bi, the electronic permittivity was up to 40% off.", "The indices and the reflectance, at normal incidence, hold well below the gap and above the vibrations, and the polarisability is by Clausius and Mossotti's relation. A single permittivity is a mean over directions, and the single index and the reflectance follow from the mean electronic permittivity. The principal indices are listed lowest first, and the birefringence is their spread.", "Tensors have x along a and y in the plane of a and b, and a Born tensor is that of the atom at its site's listed position, with a row for each direction of the field. An element's sites are numbered in the structure's order.", "The listed frequencies are harmonic, at Γ and transverse, with each degenerate set given once. Stability away from Γ wasn't calculated.", "The values leave out spin–orbit coupling.", "The remaining notes are on the crystal's structure and ground state.", "Without spin–orbit coupling, a narrow gap in r²SCAN+rVV10 of a compound of Sb, Te, Hg or Tl can be too wide as well as too narrow.", "With spin–orbit coupling a gap in r²SCAN+rVV10 is usually too narrow, so it needn't be nearer the real one than the gap without."], "caution": "Some of these results are doubtful; see the notes after them.", "structure": {"cell": {"a": 8.032, "b": 4.617, "c": 17.163}, "sites": [["Ca", "4c", 0.016, 0.25, 0.1078], ["Ca", "4c", 0.1412, 0.25, 0.7192], ["Ca", "4c", 0.3643, 0.25, 0.9371], ["Sb", "4c", 0.1516, 0.25, 0.3011], ["Sb", "4c", 0.2673, 0.25, 0.5458]], "relaxed_in": "r²SCAN+rVV10", "starting_structure": "a guess, made by putting other elements into another crystal's structure, and relaxing or resizing it with learned potentials"}, "values": {"static_permittivity": 16.5, "electronic_permittivity": 8.93, "ionic_permittivity": 7.53, "refractive_index": 2.99, "principal_refractive_indices": [2.953, 2.976, 3.035], "birefringence": 0.082, "reflectance_below_the_gap": 0.249, "electronic_polarisability_Å3_per_formula_unit": 27.6, "static_permittivity_tensor": [[16.3, 0, 0], [0, 14.9, 0], [0, 0, 18.2]], "electronic_permittivity_tensor": [[8.86, 0, 0], [0, 8.72, 0], [0, 0, 9.21]], "born_charges_e": [{"site": "Ca1", "mean": 2.01, "tensor": [[2.24, 0, 0.16], [0, 1.45, 0], [0.11, 0, 2.34]]}, {"site": "Ca2", "mean": 2.16, "tensor": [[2.12, 0, 0.07], [0, 2.54, 0], [0.31, 0, 1.81]]}, {"site": "Ca3", "mean": 2.22, "tensor": [[1.89, 0, -0.16], [0, 2.53, 0], [-0.3, 0, 2.23]]}, {"site": "Sb1", "mean": -3.29, "tensor": [[-2.95, 0, 0.01], [0, -3.72, 0], [-0.12, 0, -3.19]]}, {"site": "Sb2", "mean": -3.09, "tensor": [[-3.3, 0, 0.14], [0, -2.8, 0], [-0.2, 0, -3.18]]}], "infrared_active_frequencies_cm-1": [48, 71, 75, 81, 95, 99, 109, 120, 121, 130, 131, 145, 148, 164, 166, 172, 178, 188, 208, 214, 216, 227], "permittivity_that_each_adds": [0.33, 0.05, 0.05, 0.01, 0.04, 0.76, 0.01, 0.47, 0.53, 0.14, 0.04, 0.06, 1.71, 1.65, 1.26, 0.01, 0.02, 0.3, 0.0, 0.08, 0.0, 0.0], "other_optical_frequencies_cm-1": [48, 49, 50, 72, 74, 74, 80, 83, 87, 90, 94, 95, 103, 111, 116, 122, 139, 139, 147, 153, 157, 157, 158, 160, 163, 165, 172, 184, 188, 194, 194, 199, 202, 212, 224], "highest_polar_longitudinal_frequency_cm-1": 227}, "ground_state": {"method": "r²SCAN+rVV10", "program": "dft", "energy_above_hull_meV_per_atom": 3, "magnetic_order": "none"}, "notes_on_the_results": {"notes": ["The least direct gap is only 1.21 eV in r²SCAN+rVV10, whose gaps are usually too narrow, so the electronic permittivity and the figures that grow with it may be too large. In our tests r²SCAN's ε∞ was 7% above measurement in GaAs, but 29% in Cu₂O, whose band edge has d states.", "Of the 7.53 that the ions add to the mean permittivity, 1.71 comes from the vibration at 148 cm⁻¹ (kinetic energy 74% Ca and 26% Sb), 1.65 from that at 164 cm⁻¹ (79% Ca and 21% Sb) and 1.26 from that at 166 cm⁻¹ (71% Ca and 29% Sb). The lowest vibration that adds 0.1 or more is at 48 cm⁻¹ (68% Sb and 32% Ca), and adds 0.33. The polar vibrations' mean frequency, weighted by what each adds and taken over inverse squares, is 119 cm⁻¹.", "The lowest optical vibration's kinetic energy is 68% Sb and 32% Ca, and the highest one's 98% Ca.", "The structure's symmetry forbids piezoelectricity."]}, "run_times": {"this_property": ["r²SCAN+rVV10 finite-difference Γ-point phonons with their ground state (20 atoms, 48 k-points): 6.3 min on 16 vCPUs (Intel Xeon).", "r²SCAN DFPT permittivity and Born charges with their ground state (20 atoms, 48 k-points, 135-point k-mesh for the density and further k-points of its own for the field's response): 7.3 min on 16 vCPUs (Intel Xeon).", "Together these used 3.6 vCPU-hours."]}}